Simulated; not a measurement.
{"formula": "BaSnSb", "space_group": "P-6m2", "property": "Bader charges", "method": {"name": "r²SCAN+rVV10, with Bader's analysis of the density", "program": "our DFT code", "known_error": "In our tests on over 100 crystals, our DFT code's and VASP's mean charges of an element differed by 0.01 e in the median, and by about 0.3 e at most, in perchlorates, where our DFT code's match a calculation with all the electrons."}, "notes": ["A Bader charge is not an oxidation state: in a salt it's usually smaller, and in an alloy it also counts how the atoms share the space.", "Our own script averages the atoms' charges, and gives any maximum of the density on a bond between two like atoms of a non-metal or metalloid to those atoms.", "Electrons between the atoms, as in an electride, count as an atom's unless the density has a maximum there.", "The values leave out spin–orbit coupling."], "structure": {"cell": {"a": 5.151, "c": 4.699}, "sites": [["Ba", "1a", 0, 0, 0], ["Sn", "1d", "1/3", "2/3", 0.5], ["Sb", "1f", "2/3", "1/3", 0.5]], "relaxed_in": "r²SCAN+rVV10", "starting_structure": "a calculated one from the Alexandria database"}, "values": {"mean_charges_e": {"Ba": 1.29, "Sn": -0.41, "Sb": -0.88}, "mean_basin_volumes_Å3": {"Ba": 30.1, "Sn": 36.9, "Sb": 40.9}}, "ground_state": {"method": "r²SCAN+rVV10", "program": "our DFT code", "energy_above_hull_meV_per_atom": 104, "magnetic_order": "none"}, "run_times": {"this_property": ["Our DFT code, r²SCAN+rVV10 single point with Bader charges (3 atoms, 2,366 k-points): 39 s on 4 vCPUs (Intel Xeon)."]}}